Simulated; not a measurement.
{"formula": "Ca3SnO", "space_group": "Pm-3m", "property": "point defect", "of": {"defect": "Sn on O's site"}, "method": {"name": "HSE06 supercell at one k-point, with the atoms held where r²SCAN left them after a search in PBEsol, and corrected for its size", "program": "VASP 6.6.1, with our DFT code for the band gap and the permittivities, and pydefect 0.10.1 for the correction", "known_error": "This sort of defect wasn't checked systematically, but donors' levels deeper than 0.1 eV were 0.3 eV from measured ones on average, and anion vacancies' 0.5 eV."}, "notes": ["Charges from +4 to −2 were calculated, in a supercell of 50 atoms whose images lie 10.8 Å apart. There, at one mean-value k-point, away from Γ, VASP relaxed 19 defect structures with PBEsol, and then, with r²SCAN, the best at each charge that the defect held. A relaxation stops, often at its first step in the second functional, once it is predicted to gain under 4 meV more in the first or 8 meV in the second, and that gain is counted. One that runs out of steps may have up to 50 meV left. The size correction (after Kumagai and Oba) uses a static permittivity of 26, from our DFT code's perturbation theory with r²SCAN. That functional gives this crystal a direct gap of only 0.14 eV, so the permittivity is a rough one, from a coarse k-mesh that avoids the points of high symmetry.", "The values leave out spin–orbit coupling.", "The remaining notes are on the crystal's structure and ground state.", "With spin–orbit coupling a gap in r²SCAN is usually too narrow, so it needn't be nearer the real one than the gap without."], "caution": "Some of these results are doubtful; see the notes after them.", "structure": {"cell": {"a": 4.817}, "sites": [["Ca", "3c", 0, 0.5, 0.5], ["Sn", "1a", 0, 0, 0], ["O", "1b", 0.5, 0.5, 0.5]], "relaxed_in": "r²SCAN", "starting_structure": "a measured one from the Crystallography Open Database"}, "values": {"host_band_gap_eV": 0.37}, "ground_state": {"method": "r²SCAN", "program": "our DFT code", "energy_above_hull_meV_per_atom": 0, "magnetic_order": "none"}, "notes_on_the_results": {"notes": ["VASP then ran HSE06 on five of the defect's structures and on the perfect cell, with the atoms held. Those are the states that were stable in r²SCAN or might become so, and the hybrid hasn't tested any other charge. The valence-band top is the perfect cell's highest level, moved by r²SCAN's step from its k-point to the true top, and the gap of 0.4 eV is HSE06's by our DFT code.", "As the Fermi level rises through the gap, the defect's charge seems to go from +1 to −1. (+1/−1) isn't settled: at a charge of 0, a further electron may well be held like the one before it, but this method can't show by how much. Whatever that state's energy, the charges +1 and −1 cross 0.29 eV above the valence-band top and 0.08 eV below the conduction-band bottom, so the donor level is at least that deep. The charge of −1 may not be stable at all, since the state at a charge of 0 may lie lower.", "Counting from the valence-band top, the study from r²SCAN's energies, in the same gap, has (+1/−1) unsettled at 0.23 eV. Not all of that study's levels are settled.", "At a charge of −1, with one unpaired electron and 70% of the atoms' spin on one Sn and six Ca, it has 1 Sn at 2.67 Å and 5 Ca at 2.87 to 3.20 Å, where O had 6 Ca at 2.41 Å (of which 3 Ca are now 4.72 to 5.44 Å away), and lies 3.4 Å off the site, and one Sn atom has moved 1.3 Å away from the defect's site. At a charge of +1, with one unpaired electron and 57% of the atoms' spin on four Ca and one Sn, it has 6 Ca at 2.78 to 3.36 Å and 2 Sn at 2.84 to 2.87 Å, where O had 6 Ca at 2.41 Å (of which 2 Ca are now 4.74 Å away), and lies 2.5 Å off the site, and 2 Ca atoms have moved 0.9 Å off their sites.", "These further numbers aren't settled. By HSE06's own states, at +2, +1, 0, −1 and −2, (+1/0) lies 0.11 eV inside the conduction band.", "At a charge of −1 and +1 it has moved so far that it is really an interstitial beside a vacancy. Only the nearest neighbours are listed, so longer bonds may be left out.", "The remaining notes are on the crystal's structure and ground state.", "In r²SCAN, a gap as narrow as this crystal's is often half the real one, or less."]}, "run_times": {"this_property": ["Our DFT code, HSE06 single point (5 atoms, 128 k-points): 9 s on 16 vCPUs (AMD EPYC).", "Our DFT code, HSE06 single point with band energies, 4 runs (5 atoms, 128 k-points, bands at 2 k-points): 16 to 19 s each on 16 vCPUs (AMD EPYC), summing to 69 s.", "Our DFT code, r²SCAN single point with band energies (5 atoms, 256 k-points, bands at 4 k-points): 5 s on 4 vCPUs (AMD EPYC).", "Our DFT code, r²SCAN DFPT permittivity and Born charges with their ground state (5 atoms, 5×5×5 k-mesh): 31 s on 4 vCPUs (AMD EPYC).", "Our DFT code, r²SCAN DFPT Γ-point phonons with their ground state (5 atoms, 5×5×5 k-mesh): 1.7 min on 4 vCPUs (AMD EPYC).", "pydefect, finite-size charge corrections, 25 runs: 1 to 4 s each on 4 vCPUs, summing to 55 s.", "Its runs, timed or not, include those on the perfect crystal, and the semilocal search for the defect's structures."]}}